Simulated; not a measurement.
{"formula": "La2Hf2O5Te2", "space_group": "I4/mmm", "property": "relaxed structure and formation energy", "method": {"name": "r²SCAN+rVV10", "program": "dft", "known_error": "On layered crystals in our tests, it missed measured formation enthalpies by 0.08 eV per atom and volumes by 1.9% on average. Its competing phases and elements may have used any of our builds. Put on one zero, their energies agreed within 0.13 meV per atom in nine of ten, but about one magnetic run in fifty ended in another state."}, "notes": ["A learned potential took the relaxation's first steps, and DFT finished it. No distortion of lower symmetry was looked for, except any that an order of spins or orbitals brings, so the crystal may be unstable against one.", "The values with spin–orbit coupling rest on a further run, with no atom moved. All the others leave it out.", "The hull is built from a list of measured and predicted phases of these elements, in the same method. Most of those were relaxed by a learned potential and then loosely by DFT, which in a few left the potential's cell as it was.", "In our tests the cohesive energies of 22 transition metals missed by 0.4 eV per atom on average, and a compound carries its elements' errors in proportion.", "A label such as O1 counts that element's sites, in the structure's order.", "Our list of phases has no other structure of this formula, so none was compared.", "The gap in r²SCAN+rVV10 is typically 20 to 30% too narrow, by our tests.", "With spin–orbit coupling a gap in r²SCAN+rVV10 is usually too narrow, so it needn't be nearer the real one than the gap without."], "structure": {"cell": {"a": 4.088, "c": 26.786}, "sites": [["La", "4e", 0, 0, 0.3509], ["Hf", "4e", 0, 0, 0.0719], ["O", "2a", 0, 0, 0], ["O", "8g", 0, 0.5, 0.0897], ["Te", "4e", 0, 0, 0.1998]], "relaxed_in": "r²SCAN+rVV10", "before_relaxation": {"source": "a calculated one from the Alexandria database", "space_group": "I4/mmm", "cell": {"a": 4.1, "c": 27.511}, "sites": [["La", "4e", 0, 0, 0.3539], ["Hf", "4e", 0, 0, 0.0705], ["O", "2a", 0, 0, 0], ["O", "8g", 0, 0.5, 0.088], ["Te", "4e", 0, 0, 0.1967]]}}, "values": {"formation_energy_eV_per_atom": -3.191, "energy_above_hull_meV_per_atom": 104, "cohesive_energy_eV_per_atom": 6.93, "band_gap_eV": 1.62, "gap_is_direct": true, "least_direct_gap_eV": 1.62, "density_g_per_cm3": 7.2, "volume_Å3_per_atom": 20.35, "magnetic_order": "none", "formation_energy_with_spin_orbit_eV_per_atom": -3.186, "band_gap_with_spin_orbit_eV": 1.35, "least_direct_gap_with_spin_orbit_eV": 1.35, "dimensions_of_bonding": 2, "is_polar": false, "nearest_neighbours_Å": {"Hf–O": 1.93, "La–O": 2.59, "La–Te": 3.19}, "neighbours": {"La": "4 O at 2.59 Å, 5 Te (4 at 3.19 and 1 at 4.05 Å) and 4 Hf at 3.55 Å", "Hf": "5 O (1 at 1.93 and 4 at 2.10 Å) and 1 Te at 3.42 Å [HfO₅Te octahedron, uneven bonds, angles 77 to 103°]", "O1": "2 Hf at 1.93 Å (180° apart)", "O2": "2 Hf at 2.10 Å (154° apart) and 2 La at 2.59 Å", "Te": "5 La (4 at 3.19 and 1 at 4.05 Å) and 1 Hf at 3.42 Å"}, "shortest_distances_of_other_pairs_Å": {"Hf–Hf": 3.85}, "lowest_mixture_of_other_formulas": [{"formula": "HfO2", "space_group": "P2_1/c", "share_of_atoms": 0.545, "formation_energy_eV_per_atom": -3.864, "structure_is_from": "the Materials Project"}, {"formula": "La2Te3", "space_group": "Pnma", "share_of_atoms": 0.227, "formation_energy_eV_per_atom": -1.885, "structure_is_by_analogy": true}, {"formula": "La2O2Te", "space_group": "I4/mmm", "share_of_atoms": 0.227, "formation_energy_eV_per_atom": -3.34, "structure_is_from": "the Materials Project"}], "energy_above_that_mixture_meV_per_atom": 104}, "notes_on_the_results": {"notes": ["Through its 4 O and 5 Te, La shares faces with 4 La and 4 Hf, edges with 4 La, and corners with 4 La and 1 Hf. Through its 5 O and 1 Te, Hf shares faces with 4 La, and corners with 1 La and 5 Hf (Hf–O–Hf 154 to 180°).", "The strongest bonds, judged by their lengths, form layers, and the shortest contact between those is Te–Te at 3.95 Å.", "The formation energy is relative to double hcp La, hcp Hf, O₂ molecules and trigonal Te.", "No moments survive from a start with parallel spins.", "The band gap is direct, at the zone-boundary point k = (0, 0, 1). Here k is in the reciprocal axes of the conventional cell."]}, "run_times": {"relaxation_and_ground_state": ["The learned potential PET-MAD, first guess at the structure, which DFT may not use (11 atoms): 11 s on 4 vCPUs (AMD EPYC).", "r²SCAN+rVV10 single point, 2 runs (11 atoms): 6 s (25 k-points) and 9 s (49 k-points, spin-polarised) on 4 vCPUs (AMD EPYC).", "r²SCAN+rVV10 relaxation (11 atoms, 49 k-points, 7 steps): 19 s on 4 vCPUs (AMD EPYC).", "r²SCAN+rVV10 relaxation (11 atoms, 243 k-points, 2 steps): 8 s on 16 vCPUs (AMD EPYC).", "r²SCAN+rVV10 single point with band energies, 2 runs (11 atoms, 49 k-points): 10 s (bands at 3 k-points) and 19 s (bands at 45 k-points) on 4 vCPUs (AMD EPYC).", "r²SCAN+rVV10+SOC single point with band energies, 2 runs (11 atoms, 25 k-points): 8 s (bands at 8 k-points) and 10 s (with a search for the band edges over many further k-points) on 16 vCPUs (AMD EPYC).", "Together these used 12 vCPU-minutes."]}}